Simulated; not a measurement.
{"formula": "Y2O2S", "space_group": "Immm", "property": "band gap", "method": {"name": "HSE06, without phonons or spin–orbit coupling, but for the values that name the coupling", "program": "dft", "known_error": "In our tests on crystals other than halides to which it gave 4 to 6 eV, HSE06 missed 14 measured band gaps by 0.4 eV on average, nearly always too narrow, and 28 edges of absorption by as much, either way."}, "notes": ["HSE06's band edges were sought on its k-mesh, at points where the ground state's bands lie at or near their edges, and where its own levels pointed to a narrower gap. So a place that symmetry doesn't fix is usually taken from those bands, and is only rough.", "Coordinates of k are in the reciprocal axes of the conventional cell."], "values": {"band_gap_eV": 4.13, "gap_type": "indirect", "valence_top_at": "near k = (0.44, 0, 0.04)", "conduction_bottom_at": "zone-boundary point k = (0, 0, 1)", "least_direct_gap_eV": 4.48, "least_direct_gap_at": "zone-boundary point k = (0, 0, 1)", "band_gap_with_spin_orbit_eV": 4.13}, "measured": ["Measured on Y2O2S (P-3m1): band gap 4.7 eV.", "Measured on Y2O2S (P-3m1): band gap 4.8 eV."], "structure": {"cell": {"a": 3.758, "b": 4.185, "c": 12.306}, "sites": [["Y", "4i", 0, 0, 0.165], ["O", "4j", 0.5, 0, 0.2703], ["S", "2b", 0, 0.5, 0.5]], "relaxed_in": "r²SCAN", "starting_structure": "a calculated one from the Alexandria database"}, "ground_state": {"method": "r²SCAN", "program": "dft", "energy_above_hull_meV_per_atom": 79, "band_gap_eV": 3.52, "magnetic_order": "none"}, "notes_on_the_results": {"notes": ["Spin–orbit coupling doesn't change the gap in r²SCAN on this structure, and so is taken not to change HSE06's.", "The remaining notes are on the crystal's structure and ground state.", "The crystal lies 79 meV per atom above another structure of this formula, one from the Materials Project in space group P-3m1."]}, "run_times": {"this_property": ["HSE06 single point with band energies (5 atoms, 64 k-points, bands at 4 k-points): 7 s on 16 vCPUs (AMD EPYC).", "r²SCAN+SOC single point with band energies (5 atoms, 120 k-points, with a search for the band edges over many further k-points): 7 s on 16 vCPUs (AMD EPYC).", "Together these used 3.7 vCPU-minutes.", "Of these, the runs added for a study of the band edges with spin–orbit coupling (methods run: r²SCAN+SOC) used 1.9 vCPU-minutes.", "A calculation may also rest on runs that weren't added for it."]}}